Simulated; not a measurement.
{"formula": "Li2PbBiCl8", "space_group": "P2/m", "property": "relaxed structure and formation energy", "method": {"name": "r²SCAN+rVV10", "program": "dft"}, "notes": ["A learned potential took the relaxation's first steps, and DFT finished it. No distortion of lower symmetry was looked for, except any that an order of spins or orbitals brings, so the crystal may be unstable against one.", "The values with spin–orbit coupling rest on a further run, with no atom moved. All the others leave it out. In our tests on four compounds of Pb, formation energies lay 0.12 eV per atom below measured enthalpies on average without the coupling, and 0.03 below with it.", "The hull is built from a list of measured and predicted phases of these elements, in the same method. Most of those were relaxed by a learned potential and then loosely by DFT, which in a few left the potential's cell as it was.", "Without spin–orbit coupling, which lowers free atoms of Tl, Pb, Bi and Po, the cohesive energy is too high.", "The states at the Fermi level are averaged over about 0.1 eV.", "A label such as Cl1 counts that element's sites, in the structure's order.", "The formation energy is relative to bcc Li, fcc Pb, rhombohedral Bi and Cl₂ molecules.", "Our list of phases has no other structure of this formula, so none was compared."], "caution": "Some of these results are doubtful; see the notes after them.", "structure": {"cell": {"a": 5.97, "b": 8.136, "c": 6.211, "beta": 92.86}, "sites": [["Li", "2i", 0, 0.2613, 0], ["Pb", "1g", 0.5, 0, 0.5], ["Bi", "1h", 0.5, 0.5, 0.5], ["Cl", "2m", 0.203, 0, 0.163], ["Cl", "2n", 0.2207, 0.5, 0.1526], ["Cl", "4o", 0.2592, 0.2526, 0.6771]], "relaxed_in": "r²SCAN+rVV10", "before_relaxation": {"source": "a calculated one from the Alexandria database", "space_group": "P2/m", "cell": {"a": 6.303, "b": 8.203, "c": 6.359, "beta": 95.36}, "sites": [["Li", "2i", 0, 0.2598, 0], ["Pb", "1g", 0.5, 0, 0.5], ["Bi", "1h", 0.5, 0.5, 0.5], ["Cl", "2m", 0.1839, 0, 0.1757], ["Cl", "2n", 0.1931, 0.5, 0.1765], ["Cl", "4o", 0.292, 0.2537, 0.6927]]}}, "values": {"formation_energy_eV_per_atom": -1.429, "energy_above_hull_meV_per_atom": 73, "cohesive_energy_eV_per_atom": 3.04, "band_gap_eV": 0.0, "states_at_fermi_level_per_eV_per_atom": 0.16, "unenhanced_sommerfeld_coefficient_mJ_per_K2_per_mol_of_atoms": 0.39, "density_g_per_cm3": 3.93, "volume_Å3_per_atom": 25.11, "magnetic_order": "none", "formation_energy_with_spin_orbit_eV_per_atom": -1.369, "band_gap_with_spin_orbit_eV": 0.0, "states_at_fermi_level_with_spin_orbit_per_eV_per_atom": 0.16, "dimensions_of_bonding": 3, "is_polar": false, "nearest_neighbours_Å": {"Li–Cl": 2.51, "Bi–Cl": 2.66, "Pb–Cl": 2.68}, "neighbours": {"Li": "6 Cl (2 at 2.51, 2 at 2.59 and 2 at 2.63 Å) [LiCl₆ octahedron, angles 72 to 105°]", "Pb": "6 Cl (2 at 2.68 and 4 at 2.77 Å) [PbCl₆ octahedron, angles 84 to 96°]", "Bi": "6 Cl (2 at 2.66 and 4 at 2.74 Å) [BiCl₆ octahedron, angles 85 to 95°]", "Cl1": "2 Li at 2.63 Å and 1 Pb at 2.68 Å", "Cl2": "2 Li at 2.51 Å and 1 Bi at 2.66 Å", "Cl3": "1 Li at 2.59 Å, 1 Bi at 2.74 Å and 1 Pb at 2.77 Å"}, "shortest_distances_of_other_pairs_Å": {"Li–Li": 3.88}, "lowest_mixture_of_other_formulas": [{"formula": "BiCl3", "space_group": "Cmc2_1", "share_of_atoms": 0.333, "formation_energy_eV_per_atom": -1.23, "structure_is_from": "our own calculations"}, {"formula": "LiCl", "space_group": "Fm-3m", "share_of_atoms": 0.333, "formation_energy_eV_per_atom": -2.126, "structure_is_from": "the Materials Project"}, {"formula": "PbCl2", "space_group": "Pnma", "share_of_atoms": 0.25, "formation_energy_eV_per_atom": -1.464, "structure_is_from": "the Materials Project"}, {"formula": "Cl2", "space_group": "Cmce", "share_of_atoms": 0.083, "formation_energy_eV_per_atom": -0.207, "structure_is_from": "the Materials Project"}], "energy_above_that_mixture_meV_per_atom": 73}, "notes_on_the_results": {"notes": ["Through its 6 Cl, Li shares edges with 2 Li, and corners with 4 Pb and 4 Bi. Through its 6 Cl, Pb shares edges with 2 Bi, and corners with 8 Li. Through its 6 Cl, Bi shares edges with 2 Pb, and corners with 8 Li.", "No moments survive from a start with parallel spins. The first, coarse run had moments, which died in the relaxation.", "Its Fermi level lies about 0.4 eV below a gap of about 2.8 eV, with 1 hole between them for every 12 atoms.", "In our runs, under 1% of the halogen-rich crystals that began from a measured structure were metals without moments. So the real crystal may distort, split its valences or take moments, and have a gap, though HSE06 seldom opened one in such a metal's own structure."], "on_the_method": {"known_error": "On compounds with a large volume per atom in our tests, it missed measured formation enthalpies by 0.06 eV per atom and volumes by 1.7% on average. Its competing phases and elements may have used any of our builds. Put on one zero, their energies agreed within 0.13 meV per atom in nine of ten, but about one magnetic run in fifty ended in another state."}}, "run_times": {"relaxation_and_ground_state": ["The learned potential PET-MAD, first guess at the structure, which DFT may not use (12 atoms): 10 s on 4 vCPUs (Intel Xeon).", "r²SCAN+rVV10 single point, 2 runs (12 atoms): 12 s (96 k-points, light settings) and 29 s (36 k-points, spin-polarised) on 4 vCPUs (Intel Xeon).", "r²SCAN+rVV10 single point, 2 runs (12 atoms): 27 s (96 k-points, spin-polarised, light settings) and 59 s (288 k-points) on 16 vCPUs (Intel Xeon).", "r²SCAN+rVV10 relaxation, 2 runs (12 atoms, 126 k-points, spin-polarised): 31 s (8 steps) and 1.8 min (9 steps) on 16 vCPUs (Intel Xeon).", "r²SCAN+rVV10 single point with band energies (12 atoms, 150 k-points, bands at 255 k-points): 16 s on 16 vCPUs (Intel Xeon).", "r²SCAN+rVV10 single point with density of states (12 atoms, 72 k-points, 576-point k-mesh for the density of states): 13 s on 16 vCPUs (Intel Xeon).", "r²SCAN+rVV10+SOC single point with density of states (12 atoms, 72 k-points, 576-point k-mesh for the density of states): 36 s on 16 vCPUs (Intel Xeon).", "Together these used 80 vCPU-minutes."]}}